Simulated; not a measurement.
{"formula": "TmZrSb", "space_group": "I4/mmm", "property": "electron–phonon coupling and superconductivity", "method": {"name": "An attempt at harmonic phonons and their coupling to the electrons by linear response in r²SCAN, without spin–orbit coupling, and then at the isotropic Eliashberg equations, with an assumed μ* of 0.13, the conventional value (arXiv:cond-mat/9604124), which we take at the phonons' root mean square energy", "program": "our DFT code", "known_error": "In our tests, several metals that have been made had an imaginary phonon in PBEsol, and of the 48 that didn't, three had one in r²SCAN."}, "notes": ["Our DFT code relaxed the crystal again in r²SCAN, where its volume is the same. Linear response gave its harmonic phonons and their coupling to the electrons, on a mesh that stands for a supercell 16 Å wide. The electrons' smearing of 0.4 eV, with which the phonons were calculated, can hide a weak charge-density wave. For the sums over the Fermi surface, the phonons and their coupling were interpolated onto a much denser mesh.", "The 4f moments of Tm, which would break the pairs and could remove any transition, are left out.", "The remaining notes are on the crystal's structure and ground state.", "Tm is calculated as trivalent, with its 4f electrons held in the core, so their moment and levels are left out. Its PAW file is pslibrary's, regenerated with an added f projector that was set by agreement with VASP.", "The ground state's values with spin–orbit coupling are our DFT code's without it, plus the changes that VASP finds in r²SCAN, since our DFT code can't add it with our PAW files that hold 4f electrons in the core."], "caution": "The crystal's structure or ground state is in some doubt; see the notes after the results.", "structure": {"cell": {"a": 4.247, "c": 16.414}, "sites": [["Tm", "4e", 0, 0, 0.1758], ["Zr", "4c", 0, 0.5, 0], ["Sb", "4e", 0, 0, 0.3648]], "relaxed_in": "r²SCAN", "starting_structure": "a calculated one from the Materials Project"}, "values": {"electron_phonon_coupling_lambda": null, "superconducting_temperature_without_4f_moments_K": null}, "ground_state": {"method": "r²SCAN", "program": "our DFT code", "energy_above_hull_meV_per_atom": 0, "magnetic_order_without_4f_moments": "ferromagnetic", "kind_of_order_is_decided_in_this_method": false}, "notes_on_the_results": {"notes": ["No value is given. The ground state has moments, which a run in PBEsol didn't keep, and this calculation is of the crystal without them.", "Its phonons are real at the calculated wavevectors but come out imaginary between them, as they do in a crystal that is nearly unstable, or on a mesh that is too coarse. There were 2 runs, in which the phonons' mesh, the k-points and the Fermi surface's mesh stood for supercells of the following widths. At 12, 37 and 97 Å, some phonons came out imaginary between the calculated wavevectors. At 16, 33 and 98 Å, some phonons came out imaginary between the calculated wavevectors, and λ was 0.54. No larger mesh was tried, by our limits on a calculation's memory and time. The run's numbers follow all the same. They may be far off.", "Coupling: λ = 0.54, with 1.03 states per eV per atom at r²SCAN's Fermi level. The density of states is averaged over much less than 0.1 eV, and a mean over that range differs from it. The phonons that couple have a logarithmic mean of 12.0 meV and a root mean square of 14.5 meV, so λ⟨ω²⟩ = 115 meV². That product goes inversely as the mass of the atoms that move, so it weighs light atoms most, and compares the strength of scattering only between crystals of like masses. The highest phonon is 27.6 meV.", "Phonons under 12.6 meV give half of λ. By wavevector, the 43% of the zone that couples most strongly gives half. The three lowest of the 18 branches give 33%. By the atoms that move, Tm gives 0.19, Zr gives 0.21 and Sb gives 0.15.", "Transition: the isotropic Eliashberg equations give 1.3 K with an assumed repulsion of μ* = 0.13 at the phonons' root mean square energy, 2.1 K with 0.10 and 0.74 K with 0.16. McMillan's formula gives 1.5 K, and Allen and Dynes's 1.5 K.", "The anisotropic equations, which let the gap vary over the Fermi surface as it can in a clean crystal, and follow the density of states away from the Fermi level, give 1.6 K. At a quarter of that temperature, the middle 90% of the states at the Fermi level have gaps of 0.17 to 0.31 meV, a spread of 60% of their mean.", "The coupling makes the electrons 1 + λ = 1.54 times as heavy, and with that their heat capacity over the temperature is γ = 11.22 mJ/(mol K²) per formula unit. The bands alone give a plasma energy of E = 3.5 eV and a Fermi speed of v = 0.33 × 10⁶ m/s, in the mean over directions. Without defects, the London penetration depth is then ħc√(1 + λ)/E = 71 nm. Mitrović's fit gives a superconducting gap of Δ = 0.199 meV for the isotropic transition, and so a coherence length of ħv/(πΔ(1 + λ)) = 226 nm.", "With an eighth of the points on the mesh for the Fermi surface, λ comes out 2% higher, and the transition within 0.1 K. The density of states on the mesh for the Fermi surface is 3% below the converged one, so λ is probably about as much too low. The figure that is given for the states at the Fermi level is the converged one, and not the mesh's. These numbers are from the run at 16, 33 and 98 Å. The phonons were calculated directly at none of the wavevectors that would double the primitive cell, so an instability there could be missed. The usual correction of the interpolated phonons, from a finer mesh of k-points, couldn't be had, so they are interpolated plainly, which can put λ a fifth or more off.", "The remaining notes are on the crystal's structure and ground state.", "The magnetic order is undecided, since the lowest states are too close to rank with confidence. DFT often gives a metal weak moments, outside its 4f shells, that the real one lacks, so this one's may not be real. In the real crystal, ordered 4f spins can induce such weak moments, and set their order."]}, "run_times": {"this_property": ["Our DFT code, r²SCAN single point, 2 runs (6 atoms): 7 s (64 k-points) and 22 s (576 k-points) on 4 vCPUs (AMD EPYC).", "Our DFT code, r²SCAN relaxation (6 atoms, 243 k-points, 4 steps): 17 s on 4 vCPUs (AMD EPYC).", "Our DFT code, r²SCAN DFPT electron–phonon coupling with its ground state, Boltzmann resistivity and Eliashberg equations, completed despite an imaginary phonon (6 atoms, 243 k-points, 9-point q-mesh, 4,608-point fine k- and q-mesh): 20 min on 16 vCPUs (Intel Xeon).", "Our DFT code, r²SCAN DFPT electron–phonon coupling with its ground state, Boltzmann resistivity and Eliashberg equations (6 atoms, 200 k-points, 25-point q-mesh, 5,400-point fine k- and q-mesh): 17 min on 60 vCPUs (AMD EPYC).", "Together these used 22 vCPU-hours."]}}